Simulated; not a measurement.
{"fragment": "HCO", "formula": "CHO", "covered_by": "acac*, 2 in the cell, or 1.3 a nm²", "abbreviations": {"acac": "acetylacetonate, C5H7O2"}, "face": "Rh(111)", "about": "Part of a network of reactions for the thermal atomic layer deposition of Rh on itself. The slab was cut from the crystal at rev-vdW-DF2's lattice (a = 3.811 Å), and is 6.6 Å thick, with its lowest 50% of atoms held. In rev-vdW-DF2's tests of this slab with Cl, CO and an adatom, a finer k-mesh than the energies' moved an energy of adsorption by up to 0.01 eV (0.6%), a wider cell (where the site was the same) by 0.04 eV (2.1%), and more held layers by 0.06 eV (3.0%), where the percentages are of those energies' mean size. The clean slab has no moment in rev-vdW-DF2, but r²SCAN+rVV10 has a magnetic state that is 3 meV an atom lower, which isn't used.", "method": "Plane-wave PAW DFT in our DFT code. rev-vdW-DF2 made the structures and vibrations, from starts that learned potentials proposed, and r²SCAN+rVV10, optB88-vdW and RPBE are single points on those structures. optB88-vdW is close kin to rev-vdW-DF2, so their agreement shows little. RPBE has no dispersion, so it binds large fragments too weakly, to the slab and to each other. A star marks what is adsorbed. Energies are electronic, with no zero-point energy unless they say so. PET-MAD ran with D3 dispersion. The slab is Rh100, with its lowest 50 atoms held, in a cell of 1.57 nm² by 25 Å, with a dipole correction. Its k-mesh is 2×2 shifted for structures and 3×3 for energies, which are extrapolated from a Gaussian smearing of 0.2 eV. Each energy had a search for lower electronic states. rev-vdW-DF2's also tested for a magnet, and the other methods have spin only where it found one. In a bond or a structure the slab's atoms are marked (s) and the layer's (l), and z is from the slab's highest atom under the layer alone. Atoms count as bonded within 1.22 times the sum of their covalent radii plus 0.1 Å, and hollows of different stacking aren't told apart. Wavenumbers are with the slab held still, so by the reduced mass the stretch of a bond to one of its atoms is too low, by up to about half where that atom is much the lighter. The layer is held still too, so the stretch of a heavy atom's bond to one of its light atoms can be several times too low. The layer's copies are spectators, and whatever the equation names is added to them. Every structure has that same count, which stay whole on the slab but are arranged anew, and its energy is taken against the layer alone, as its own search arranged it, which needn't be the lowest way. What is added can squeeze the spectators into the rest of a small cell, which can cost more than on a wide face at this coverage. Only a metal atom that is added, bare or in a complex, may bond to spectators, and not if one of its ligands is their like. Any other bond to one counts as another species, and so as another step. Whether such a layer would form, or last at a process's temperature, isn't tested here.", "the_layer_alone_in_rev-vdW-DF2": {"copies_by_their_bonds": {"C to 1 Rh (×3); O to 1 Rh; O to 2 Rh": 2}}, "known_errors": ["Against 9 binding energies of H, O and small molecules on Ru, Rh and Ir, derived from measurements, the mean absolute error was 0.33 eV (29% of the mean size) in rev-vdW-DF2, 0.49 (43%) in r²SCAN+rVV10, 0.33 (29%) in optB88-vdW and 0.29 (25%) in RPBE. In rev-vdW-DF2, all of them were too strong. RPBE's error is mostly that of NH₃ and two alkanes, which it binds too weakly or not at all. In rev-vdW-DF2, 7 differences between them of over 0.2 eV (0.61 on average) were 25% off, and 100% had the right sign. So rev-vdW-DF2 missed our pass mark (0.2 eV and 25%, with differences under 50% off and 85% right in sign). Trends between faces are barely tested. No measured case had a halogen, a precursor or a large ligand, or was on Mo or a compound.", "That check is of clean faces. Among spectators only two values were checked, water's binding among O on Ru and CO's barrier to burning among O on Rh (with 0.44 of a layer, against the measured 0.5), and the mean absolute error was 0.18 eV (20% of the mean size) in rev-vdW-DF2, 0.33 (37%) in r²SCAN+rVV10, 0.18 (21%) in optB88-vdW and 0.27 (30%) in RPBE. These are too few for a pass.", "A lower arrangement may exist. A fragment that is no step's reactant has seldom had such a start.", "Of 161 random states and tops on covered faces, a search twice as long from another seed found one lower by over 0.1 eV for 29 (18%), by 1.12 eV at most, and only a higher one for 25. It found one for 1 of the 2 that had none.", "In 14 random cases with no spin in the narrower cells, VASP's r²SCAN+rVV10 gave the saddles' heights over their two ends within 0.008 eV of this program's on average (1.0% of their mean size), and 0.04 eV at worst."], "search": "The learned potential PET-MAD relaxed 73 starts, and then 32 changes to the lowest. Some were set aside, as it broke up (8 starts); it bonded to a spectator (6 starts); a spectator broke up (1 start). Another learned potential relaxed the lowest again. DFT relaxed 4 of the proposed structures.", "reaction": "CH4(g) + H2O(g) → HCO* + 2.5 H2(g)", "its_energy_eV": {"covered": {"rev-vdW-DF2": 1.18, "r²SCAN+rVV10": 1.26, "optB88-vdW": 1.13, "RPBE": 1.92, "range": "0.79 eV, 58% of their mean size (0.13 eV without RPBE)", "signs": "agree"}, "clean": {"rev-vdW-DF2": 1.21, "r²SCAN+rVV10": 1.28, "optB88-vdW": 1.18, "RPBE": 1.91}}, "rise_from_the_clean_face_eV": {"rev-vdW-DF2": -0.03, "r²SCAN+rVV10": -0.02, "optB88-vdW": -0.04, "RPBE": 0.01, "range": "0.05 eV, of values near zero (0.02 eV without RPBE)", "signs": "too near zero to tell"}, "in_rev-vdW-DF2": {"bonded": "C to 2 Rh; O to 1 Rh", "bonded_on_the_clean_face": "C to 2 Rh; O to 1 Rh", "bonds_to_the_slab_Å": {"C1–Rh(s)": [2.06, 2.1], "O3–Rh(s)": [2.08]}, "own_bonds_Å": {"C1–H2": 1.11, "C1–O3": 1.29}, "bader_charge_e": -0.39, "bader_charges_e": {"C1": 0.51, "H2": 0.09, "O3": -0.98}, "work_function_eV": {"the_layer_alone": 4.63, "with_it": 4.63}, "wavenumbers_cm-1": "175 211 264 350 509 654 1148 1225 2863", "to_the_nearest_spectators_Å": ["H2–O(l) 2.77", "C1–H(l) 4.06"], "structure_Å": "C1 0.00 0.00 1.44; H2 -0.05 -0.76 2.25; O3 0.06 1.24 1.81; Rh(s) -1.31 -0.34 -0.12; Rh(s) 1.38 -0.39 -0.10; Rh(s) 0.03 2.01 -0.12; O(l) -1.45 -3.04 1.55; H(l) 3.92 -0.03 2.47"}, "notes": ["Some of the clean face's values are from a cell of another width."], "doubts": ["Some of these results are doubtful; see the notes after them."], "notes_on_the_results": {"doubts": ["In rev-vdW-DF2 1 of 3 starts of HCO* on the clean face didn't stay as they were. The lowest of those became CO* + H*, 1.05 eV below the given state, which may be short-lived."]}, "run_times": ["a search for a fragment's layers with the learned potential PET-MAD (226 atoms): 5,466 s on 16 vCPUs (AMD EPYC).", "anneals by molecular dynamics, and relaxations with a learned potential, and not DFT (128 atoms): 128 s on one shared H100.", "relaxations with a learned potential, and not DFT, 2 runs (128 to 131 atoms): 1 to 2 s each on one shared H100.", "rev-vdW-DF2 relaxation of a slab in our DFT code, 8 runs (128 to 131 atoms): 183 to 570 s each on 16 vCPUs (AMD EPYC, Intel Xeon).", "rev-vdW-DF2 single point on a slab in our DFT code, with a search for lower electronic states, 5 runs (128 to 131 atoms): 55 to 2,553 s each on 16 vCPUs (AMD EPYC, Intel Xeon).", "a search for a fragment's poses with the learned potential PET-MAD (103 atoms): 408 s on 16 vCPUs (Intel Xeon).", "a search for a fragment's poses among spectators with the learned potential PET-MAD (131 atoms): 682 s on 16 vCPUs (AMD EPYC).", "r²SCAN+rVV10 single point on a slab in our DFT code, with a search for lower electronic states, 2 runs (128 to 131 atoms): 434 to 884 s each on 16 vCPUs (AMD EPYC, Intel Xeon).", "optB88-vdW single point on a slab in our DFT code, with a search for lower electronic states, 2 runs (128 to 131 atoms): 114 to 133 s each on 16 vCPUs (AMD EPYC).", "RPBE single point on a slab in our DFT code, with a search for lower electronic states, 2 runs (128 to 131 atoms): 96 to 151 s each on 16 vCPUs (AMD EPYC).", "rev-vdW-DF2 force constants of an adsorbate by finite differences in our DFT code (131 atoms): 810 s on 16 vCPUs (Intel Xeon)."]}